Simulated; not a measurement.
{"formula": "CuCoO3", "space_group": "R-3", "property": "effective masses", "method": {"name": "r²SCAN+U without spin–orbit coupling or phonons, as the bare bands' conductivity masses, averaged over each edge's carriers at 300 K", "program": "The DFT code and BoltzTraP2 26.3.1"}, "notes": ["A carrier's mass is the harmonic mean over directions.", "The distance to the next band is the least at one k-point, among the states within 0.1 eV of the edge.", "The moments are held in their order, which a real crystal may have lost at 300 K. Another order, even of nearly the same energy, can halve or double a heavy mass.", "These masses can depend strongly on the U, and with the same U two codes differed by a quarter in one of our tests. Real carriers in such a crystal may hop as small polarons, which are left out.", "Coordinates of k are in the reciprocal axes of the conventional cell.", "The remaining notes are on the crystal's structure and ground state.", "r²SCAN binds monovalent Cu in oxides too weakly against divalent Cu and the metal, by about 0.1 eV for each Cu atom in our test against measurement. So it makes Cu₂O unstable against CuO and Cu, though the real one is stable.", "r²SCAN+U can choose the wrong magnetic order, or give one to a crystal that really has none."], "caution": "Some of these results are doubtful; see the notes after them.", "structure": {"cell": {"a": 4.849, "c": 13.229}, "sites": [["Cu", "6c", 0, 0, 0.1468], ["Co", "6c", 0, 0, 0.3441], ["O", "18f", 0.0096, 0.3091, 0.253]], "relaxed_in": "r²SCAN+U (U = 2.3 eV on Co)", "starting_structure": "a calculated one from the Alexandria database"}, "values": {"electron_mass_mₑ": 6.1, "electron_masses_by_direction_mₑ": {"in the ab plane": 5.4, "along c": 8.3}, "electron_density_of_states_mass_mₑ": 13, "effective_density_of_conduction_states_at_300_K_per_cm3": 1.2e+21, "conduction_bottom_at": "zone-boundary point k = (0, 0.5, 1)", "distance_to_the_next_conduction_band_of_its_spin_eV": 0.11, "hole_mass_mₑ": 3.0, "hole_masses_by_direction_mₑ": {"in the ab plane": 3.5, "along c": 2.4}, "hole_density_of_states_mass_mₑ": 10, "effective_density_of_valence_states_at_300_K_per_cm3": 8.4e+20, "valence_top_at": "zone-boundary point k = (0.5, 0, 0.5)", "distance_to_the_next_valence_band_of_its_spin_eV": 0.0}, "ground_state": {"method": "r²SCAN+U", "program": "dft", "energy_above_hull_meV_per_atom": 40, "magnetic_order": "antiferromagnetic"}, "notes_on_the_results": {"notes": ["The gap of these bands, 1.01 eV, is well under HSE06's, 2.13, but HSE06 can overstate the gaps of such compounds, so either may be the nearer.", "The remaining notes are on the crystal's structure and ground state.", "The crystal's relaxation began in space group C2/m with 10 atoms in the primitive cell, and didn't keep that symmetry, though it ended within 0.03 Å of some that it had lacked.", "One compound that might be among its lowest competing phases, Cu₅Co₁₉O₃₂ (structure by analogy, space group R3m, with 56 atoms in its primitive cell), went uncalculated, so the energy above the hull may be too low.", "The crystal has moments on Cu, which has no U, and in our tests on such compounds the gap in r²SCAN+U was typically a third of HSE06's."], "on_the_method": {"known_error": "We have no test on magnets or on bands as narrow as its electrons' and holes', whose masses depend strongly on the functional and the U, and whose real carriers often hop as small polarons."}}, "run_times": {"this_property": ["r²SCAN+U single point with band energies, 5 runs (10 atoms, 448 k-points, spin-polarised): from 44 s (bands at 325 k-points) to 58 s (bands at 301 k-points) on 16 vCPUs (AMD EPYC), summing to 4.1 min.", "BoltzTraP2, band interpolation and Boltzmann transport (10 atoms, 10 bands, 854 irreducible k-points): 35 s on 4 vCPUs (AMD EPYC).", "Together these used 68 vCPU-minutes."]}}